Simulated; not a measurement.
{"formula": "Ba2AuP", "space_group": "Fm-3m", "property": "relaxed structure and formation energy", "method": {"name": "r²SCAN+rVV10", "program": "our DFT code", "known_error": "On compounds with a large volume per atom in our tests, it missed measured formation enthalpies by 0.06 eV per atom and volumes by 1.7% on average. Its competing phases and elements may have used any of our builds. Put on one zero, their energies agreed within 0.13 meV per atom in nine of ten, but about one magnetic run in fifty ended in another state."}, "notes": ["A learned potential took the relaxation's first steps, and DFT finished it. No distortion of lower symmetry was looked for, except any that an order of spins or orbitals brings, so the crystal may be unstable against one.", "The values with spin–orbit coupling rest on a further run, with no atom moved. All the others leave it out. In our tests on six compounds, our DFT code and VASP differed by 0.01 eV per atom on average in the coupling's effect on the formation energy.", "The hull is built from a list of measured and predicted phases of these elements, in the same method. Most of those were relaxed by a learned potential and then loosely by DFT, which in a few left the potential's cell as it was.", "In our tests the cohesive energies of 22 transition metals missed by 0.4 eV per atom on average, and a compound carries its elements' errors in proportion.", "The formation energy is relative to bcc Ba, fcc Au and black P (measured enthalpies usually start from red P or else from white P, which lies higher)."], "caution": "Some of these results are doubtful; see the notes after them.", "values": {"formation_energy_eV_per_atom": -1.061, "energy_above_hull_meV_per_atom": 33, "cohesive_energy_eV_per_atom": 4.01, "band_gap_eV": 0.87, "gap_is_direct": false, "least_direct_gap_eV": 1.11, "density_g_per_cm3": 6.97, "volume_Å3_per_atom": 29.91, "magnetic_order": "none", "formation_energy_with_spin_orbit_eV_per_atom": -1.038, "band_gap_with_spin_orbit_eV": 0.81, "least_direct_gap_with_spin_orbit_eV": 1.05, "dimensions_of_bonding": 3, "is_polar": false, "nearest_neighbours_Å": {"Ba–Au": 3.39, "Ba–P": 3.39}, "neighbours": {"Ba": "4 P at 3.39 Å and 4 Au at 3.39 Å [BaP₄ tetrahedron]", "Au": "8 Ba at 3.39 Å [cube]", "P": "8 Ba at 3.39 Å [PBa₈ cube]"}, "shortest_distances_of_other_pairs_Å": {"Ba–Ba": 3.91}, "lowest_mixture_of_other_formulas": [{"formula": "Ba8AuP5", "space_group": "I-4", "share_of_atoms": 0.7, "formation_energy_eV_per_atom": -1.233, "structure_is_from": "Alexandria"}, {"formula": "BaAu2", "space_group": "P6/mmm", "share_of_atoms": 0.3, "formation_energy_eV_per_atom": -0.771, "structure_is_from": "the Materials Project"}], "energy_above_that_mixture_meV_per_atom": 33}, "structure": {"cell": {"a": 7.822}, "sites": [["Ba", "8c", 0.25, 0.25, 0.25], ["Au", "4a", 0, 0, 0], ["P", "4b", 0.5, 0.5, 0.5]], "relaxed_in": "r²SCAN+rVV10", "before_relaxation": {"source": "a calculated one from the Alexandria database", "space_group": "Fm-3m", "cell": {"a": 7.949}, "sites": [["Ba", "8c", 0.25, 0.25, 0.25], ["Au", "4a", 0, 0, 0], ["P", "4b", 0.5, 0.5, 0.5]]}}, "notes_on_the_results": {"notes": ["Through its 4 P, Ba shares edges with 6 Ba, and corners with 16 Ba (Ba–P–Ba 109 to 180°). That count leaves out Au.", "An estimate puts this formula's other structure higher. It rests on a stored DFT result in our DFT code's r²SCAN, shifted by a fit to the scale of our DFT code's r²SCAN+rVV10. Only the shift depends on a structure that a learned potential relaxed. The nearest is in space group R-3m, and is estimated to lie about 35 meV per atom higher.", "The relaxed crystal is itself among the listed phases, one built by analogy with a form of Ba₂AuAs.", "No moments survive from a start with parallel spins.", "The band gap is indirect, from L to a point near k = (0.46, 0, 0). The least direct gap lies at a point near k = (0.47, 0, 0). Here k is in the reciprocal axes of the conventional cell.", "At its size, the gap in r²SCAN+rVV10 is typically 20 to 40% too narrow, by our tests, and can be under half the real one."]}, "run_times": {"relaxation_and_ground_state": ["The learned potential PET-MAD, first guess at the structure, which DFT may not use (4 atoms): 11 s on 4 vCPUs (Intel Xeon).", "Our DFT code, r²SCAN+rVV10 single point, 3 runs (4 atoms): from 8 s (7×7×7 k-mesh) to 10 s (4×4×4 k-mesh, spin-polarised) on 4 vCPUs (AMD EPYC), summing to 26 s.", "Our DFT code, r²SCAN+rVV10 relaxation (4 atoms, 6×6×6 k-mesh, 4 steps): 7 s on 4 vCPUs (AMD EPYC).", "Our DFT code, r²SCAN+rVV10 single point with band energies, 5 runs (4 atoms, 4×4×4 k-mesh): from 7 s (bands at 14 k-points) to 15 s (bands at 71 k-points) on 4 vCPUs (AMD EPYC), summing to 58 s.", "Our DFT code, r²SCAN+rVV10+SOC single point with band energies (4 atoms, 4×4×4 k-mesh, bands at 9 k-points): 12 s on 4 vCPUs (AMD EPYC).", "Together these used 7.6 vCPU-minutes."]}}